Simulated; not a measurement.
{"formula": "UBr4F", "space_group": "I4/m", "property": "effective masses", "method": {"name": "r²SCAN+rVV10 without spin–orbit coupling or phonons, as the bare bands' conductivity masses, averaged over each edge's carriers at 300 K", "program": "The DFT code and BoltzTraP2 26.3.1"}, "notes": ["A carrier's mass is the harmonic mean over directions.", "The distance to the next band is the least at one k-point, among the states within 0.1 eV of the edge.", "The masses are averaged over magnetic domains.", "The moments are held in their order, which a real crystal may have lost at 300 K. Another order, even of nearly the same energy, can halve or double a heavy mass.", "Values are capped at 50 mₑ. A heavier mass is only rough, and the interpolation's noise can make it far too light.", "In reality an actinide's 5f bands are much changed by spin–orbit coupling and by correlation, which are left out, so the figures for any edge that is made of them are only a rough guide.", "The remaining notes are on the crystal's structure and ground state.", "A partly filled 5f shell has several states in r²SCAN, and a calculation can end in one that is up to 0.1 eV per atom above the lowest, with another gap and another ranking of the magnetic orders.", "The ground state's moments on uranium are the spins alone, without the orbital moments that spin–orbit coupling brings. The real moments on uranium, and their order, may be quite different, or they may vanish.", "r²SCAN puts the filled 5f levels of uranium too high and the empty ones too low, so the real gap may be much wider than r²SCAN's, as it was by 1.5 to 2 eV in our tests of three dioxides.", "With spin–orbit coupling a gap in r²SCAN+rVV10 is usually too narrow, so it needn't be nearer the real one than the gap without.", "r²SCAN+rVV10 can choose the wrong magnetic order, or give one to a crystal that really has none."], "caution": "Some of these results are doubtful; see the notes after them.", "values": {"electron_mass_mₑ": 20, "electron_masses_by_direction_mₑ": {"in the ab plane": "over 50", "along c": 8.8}, "electron_density_of_states_mass_mₑ": 17, "effective_density_of_conduction_states_at_300_K_per_cm3": 1.7e+21, "distance_to_the_next_conduction_band_of_its_spin_eV": 0.04, "hole_mass_mₑ": "over 50", "hole_masses_by_direction_mₑ": {"in the ab plane": "over 50", "along c": "over 50"}, "hole_density_of_states_mass_mₑ": 32, "effective_density_of_valence_states_at_300_K_per_cm3": 4.6e+21, "distance_to_the_next_valence_band_of_its_spin_eV": 0.17}, "structure": {"cell": {"a": 9.268, "c": 4.458}, "sites": [["U", "2a", 0, 0, 0], ["Br", "8h", 0.0746, 0.2742, 0], ["F", "2b", 0, 0, 0.5]], "relaxed_in": "r²SCAN+rVV10", "starting_structure": "a calculated one, made by putting other elements into a structure from the Materials Project or the Crystallography Open Database and relaxing it with the learned potential PET-OMat"}, "ground_state": {"method": "r²SCAN+rVV10", "program": "dft", "energy_above_hull_meV_per_atom": 9, "magnetic_order": "antiferromagnetic"}, "notes_on_the_results": {"notes": ["Electrons: 58 mₑ in the ab plane and 8.79 along c, with a harmonic mean of 20.3. Their density-of-states mass, with all bands and valleys, is 16.6 mₑ. At the edge's own wavevector, the next band of its spin lies 0.06 eV higher. Among the states within 0.1 eV of the edge, that vertical distance falls to about 0.04 eV.", "Holes: 3000 mₑ in the ab plane and 14000 along c, with a harmonic mean of 4100. Their density-of-states mass, with all bands and valleys, is 32.2 mₑ. At the edge's own wavevector, the next band of its spin lies 0.25 eV lower. Among the states within 0.1 eV of the edge, that vertical distance falls to about 0.17 eV.", "HSE06 puts a band edge in another valley, so the masses may differ from these.", "The gap of these bands, 1.58 eV, is well under HSE06's, 2.72, so their edges may be other states than the real ones, or have other shapes.", "The magnetic cell is twice as large as the crystal's primitive cell. That folds the bands, so the next band can be the same one, brought from another wavevector."], "on_the_method": {"known_error": "We have no test on magnets or on bands as narrow as its electrons' and holes', whose masses depend strongly on the functional, and whose real carriers often hop as small polarons."}}, "run_times": {"this_property": ["r²SCAN+rVV10 single point with band energies, 5 runs (12 atoms, 96 k-points, spin-polarised): from 13 s (bands at 1 k-point) to 40 s (bands at 320 k-points) on 16 vCPUs (AMD EPYC), summing to 2.4 min.", "BoltzTraP2, band interpolation and Boltzmann transport (12 atoms, 24 bands, 339 irreducible k-points): 9 s on 4 vCPUs (Intel Xeon).", "Together these used 39 vCPU-minutes."]}}